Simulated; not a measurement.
{"formula": "Al2O3", "space_group": "R3m", "property": "band gap", "method": {"name": "HSE06, without phonons or spin–orbit coupling, but for the values that name the coupling", "program": "dft"}, "structure": {"cell": {"a": 3.003, "c": 17.34}, "sites": [["Al", "3a", 0, 0, 0], ["Al", "3a", 0, 0, 0.5003], ["O", "3a", 0, 0, 0.1112], ["O", "3a", 0, 0, 0.6653], ["O", "3a", 0, 0, 0.8869]], "relaxed_in": "r²SCAN", "starting_structure": "a calculated one from the Alexandria database"}, "values": {"band_gap_eV": 6.04, "gap_type": "direct", "valence_top_at": "Γ", "conduction_bottom_at": "Γ", "least_direct_gap_eV": 6.04, "band_gap_with_spin_orbit_eV": 6.04}, "measured": ["Measured on Al2O3 (phase not stated): band gap 8.8 eV (approximate).", "Measured on Al2O3 (α, R-3c): band gap 8.7 eV (single crystal).", "Measured on Al2O3 (R-3c): band gap 9.6 eV (XPS valence edge plus core-level electron energy loss onset).", "Measured on Al2O3 (corundum, R-3c): band gap 9.1 eV (300 K, normal-incidence specular reflectance).", "Measured on Al2O3 (phase not stated): band gap 9.0 eV (bulk).", "Measured on Al2O3 (α (sapphire), R-3c): band gap 8.8 eV."], "ground_state": {"method": "r²SCAN", "program": "dft", "energy_above_hull_meV_per_atom": 107, "band_gap_eV": 5.06, "magnetic_order": "none"}, "notes_on_the_results": {"notes": ["Spin–orbit coupling doesn't change the gap in r²SCAN on this structure, and so is taken not to change HSE06's.", "The remaining notes are on the crystal's structure and ground state.", "The crystal lies 107 meV per atom above another structure of this formula, a measured one (COD 2300448) in space group R-3c."], "on_the_method": {"known_error": "In our tests on 19 crystals other than halides to which it gave over 6 eV, HSE06 missed the measured gap, mostly an edge of absorption, by 0.65 eV on average, and was usually too narrow."}}, "run_times": {"this_property": ["HSE06 single point (5 atoms, 108 k-points): 5 s on 16 vCPUs (Intel Xeon).", "r²SCAN+SOC single point with band energies (5 atoms, 256 k-points, with a search for the band edges over many further k-points): 15 s on 4 vCPUs (Intel Xeon).", "Together these used 2.3 vCPU-minutes.", "Of these, the runs added for a study of the band edges with spin–orbit coupling (methods run: r²SCAN+SOC) used 60 vCPU-seconds.", "A calculation may also rest on runs that weren't added for it."]}}